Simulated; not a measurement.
{"formula": "Ta5MnRu6", "space_group": "Immm", "property": "orbital make-up of the electronic states", "method": {"name": "r²SCAN, with Löwdin's projections of the states", "program": "our DFT code", "known_error": "In our tests on 61 crystals, our DFT code and VASP agreed within 0.05 eV on a centre and 1 point on a share nine times in ten, but another choice of orbitals often changes a share by 10 to 60% of itself, and typically moves a centre by 0.1 eV, or by 0.3 for an early metal's d and 0.7 for a metal's p."}, "notes": ["Our DFT code projects the states on free atoms' orbitals, made orthogonal by Löwdin's method, and our own script averages over energy, so counts and shares are approximate.", "A shell's centre is the mean energy of the middle 80% of its filled states, over all its element's atoms, and its marks are the means around their 10% and 90% points. Its count includes its share of the bonds, so a formally empty shell has one too.", "Energies are from the Fermi level, and states are counted down to −12 eV, or −17 for Ta 5d. A shell may have gaps between its marks, so its centre is a mean and needn't be a level. Weight in a distant band can pull a mark far out, and the centre too.", "Densities of states are of both spins, and are converged to about 5%, except beside narrow peaks and in dips. Those at the Fermi level are averaged over about 0.1 eV, so beside a steep edge they take in its tail.", "The rest of the states lies in shells that aren't named, such as most elements' outer s, or in no orbital, as between the atoms. Most metals' empty p shells aren't projected on, so their neighbours' counts and shares take in part of that weight.", "These states are calculated without spin–orbit coupling, which would split Ta 5d.", "The remaining notes are on the crystal's structure and ground state.", "r²SCAN can give a metal moments that are too large, or that the real one lacks, and can choose the wrong order."], "values": {"filled_shells": {"Ta 5d": {"electrons_per_atom": 3.8, "centre_eV": -3.82, "lower_mark_eV": -5.8, "upper_mark_eV": -1.2}, "Mn 3d": {"electrons_per_atom": 5.5, "centre_eV": -3.31, "lower_mark_eV": -5.1, "upper_mark_eV": -1.5}, "Ru 4d": {"electrons_per_atom": 7.3, "centre_eV": -3.62, "lower_mark_eV": -5.6, "upper_mark_eV": -1.7}}, "states_at_the_fermi_level_per_eV_per_atom": 0.73, "mean_states_per_eV_per_atom_in_ranges_from_the_fermi_level": {"−1.5 to 0 eV": 0.39, "−0.3 to 0 eV": 0.49, "0 to 0.3 eV": 0.89, "0 to 1.5 eV": 1.34}, "shares_at_the_fermi_level_percent": {"Ru 4d": 47, "Ta 5d": 44, "Mn 3d": 2, "the rest": 8}, "states_at_the_fermi_level_per_eV_per_atom_of_its_element": {"Ta 5d": 0.77, "Mn 3d": 0.15, "Ru 4d": 0.69}}, "structure": {"cell": {"a": 4.448, "b": 6.255, "c": 13.325}, "sites": [["Ta", "2a", 0, 0, 0], ["Ta", "4i", 0, 0, 0.337], ["Ta", "4j", 0.5, 0, 0.1652], ["Mn", "2d", 0.5, 0, 0.5], ["Ru", "4h", 0, 0.2514, 0.5], ["Ru", "8l", 0, 0.2492, 0.1686]], "relaxed_in": "r²SCAN", "starting_structure": "a calculated one from the Alexandria database"}, "ground_state": {"method": "r²SCAN", "program": "our DFT code", "energy_above_hull_meV_per_atom": 20, "magnetic_order": "ferromagnetic"}, "notes_on_the_results": {"notes": ["Within 1.5 eV of the Fermi level the density of states, per eV and atom and averaged over about 0.1 eV, is highest (1.60) at +0.60 eV. Within 1.5 eV of the Fermi level it is lowest (0.21) at −0.60 eV."]}, "run_times": {"this_property": ["Our DFT code, r²SCAN single point with density of states (12 atoms, 9×9×9 k-mesh, 16×16×16 k-mesh for the density of states, spin-polarised): 2.4 min on 16 vCPUs (AMD EPYC)."]}}